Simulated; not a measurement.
{"formula": "Na2FeCl4", "space_group": "Pbam", "property": "Bader charges", "method": {"name": "r²SCAN+U (U = 2.5 eV on Fe), with Bader's analysis of the density", "program": "our DFT code", "known_error": "In our tests on over 100 crystals, our DFT code's and VASP's mean charges of an element differed by 0.01 e in the median, and by about 0.3 e at most, in perchlorates, where our DFT code's match a calculation with all the electrons."}, "notes": ["A Bader charge is not an oxidation state: in a salt it's usually smaller, and in an alloy it also counts how the atoms share the space.", "Our own script averages the atoms' charges, and gives any maximum of the density on a bond between two like atoms of a non-metal or metalloid to those atoms.", "The remaining notes are on the crystal's structure and ground state.", "In our tests on five chlorides and bromides, the gap in r²SCAN with a U was up to 1.5 eV too narrow.", "r²SCAN+U can choose the wrong magnetic order, or give one to a crystal that really has none."], "structure": {"cell": {"a": 6.878, "b": 11.706, "c": 3.827}, "sites": [["Na", "4g", 0.0847, 0.3215, 0], ["Fe", "2b", 0, 0, 0.5], ["Cl", "4g", 0.2357, 0.0459, 0], ["Cl", "4h", 0.1209, 0.805, 0.5]], "relaxed_in": "r²SCAN+U (U = 2.5 eV on Fe)", "starting_structure": "a calculated one from the Materials Project"}, "values": {"mean_charges_e": {"Na": 0.89, "Fe": 1.37, "Cl": -0.79}, "mean_basin_volumes_Å3": {"Na": 9.5, "Fe": 11.3, "Cl": 30.5}}, "ground_state": {"method": "r²SCAN+U", "program": "our DFT code", "energy_above_hull_meV_per_atom": 4, "magnetic_order": "antiferromagnetic"}, "run_times": {"this_property": ["Our DFT code, r²SCAN+U single point with Bader charges (14 atoms, 120 k-points, spin-polarised): 41 s on 16 vCPUs (Intel Xeon)."]}}